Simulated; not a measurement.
{"formula": "Na5Eu4Si4O16F", "space_group": "I-4", "property": "band gap", "method": {"name": "HSE06, without phonons or spin–orbit coupling", "program": "dft", "known_error": "We have no test on trivalent europium, whose empty 4f level may set the gap, and in our tests on three chalcogenides of divalent europium, whose gaps start from 4f levels, HSE06 was 1 to 1.5 eV narrower than the measured gap."}, "notes": ["The least direct gap is taken within one spin.", "HSE06's band edges were sought on its k-mesh, at points where the ground state's bands lie at or near their edges, and where its own levels pointed to a narrower gap. So a place that symmetry doesn't fix is usually taken from those bands, and is only rough.", "HSE06 with spin–orbit coupling isn't set up here for magnets.", "Spin–orbit coupling, which is left out, splits a partly filled f shell, and may change this gap markedly.", "Coordinates of k are in the reciprocal axes of the conventional cell.", "The remaining notes are on the crystal's structure and ground state.", "r²SCAN puts Eu's filled 4f levels too high, which narrows the gap of a compound of divalent Eu or closes it, and its volume can be 5% too small. It also binds trivalent Eu too weakly, by about 0.6 eV for each Eu atom beyond its usual error, in our test against measurement.", "r²SCAN can choose the wrong magnetic order, or give one to a crystal that really has none."], "caution": "The crystal's structure or ground state is in some doubt; see the notes after the results.", "values": {"band_gap_eV": 3.51, "gap_type": "indirect, but nearly direct", "valence_top_at": "near k = (0.5, 0, 0.17)", "conduction_bottom_at": "zone-boundary point k = (1, 0, 0)", "least_direct_gap_eV": 3.52, "least_direct_gap_at": "near k = (0.5, 0, 0.17)", "band_gap_with_spin_orbit_eV": null}, "structure": {"cell": {"a": 11.755, "c": 5.463}, "sites": [["Na", "2a", 0, 0, 0], ["Na", "8g", 0.0883, 0.3932, 0.4879], ["Eu", "8g", 0.1166, 0.817, 0.4741], ["Si", "8g", 0.1019, 0.2483, 0.9887], ["O", "8g", 0.0325, 0.2083, 0.7458], ["O", "8g", 0.0491, 0.1889, 0.2312], ["O", "8g", 0.1066, 0.3863, 0.0168], ["O", "8g", 0.2045, 0.7677, 0.0659], ["F", "2b", 0, 0, 0.5]], "relaxed_in": "r²SCAN", "starting_structure": "a calculated one from the Materials Project"}, "ground_state": {"method": "r²SCAN", "program": "dft", "energy_above_hull_meV_per_atom": 0, "band_gap_eV": 0.63, "magnetic_order": "ferromagnetic", "kind_of_order_is_decided_in_this_method": false}, "notes_on_the_results": {"notes": ["Both edges belong to the majority spin.", "The remaining notes are on the crystal's structure and ground state.", "Its Eu has a moment of about 6 μB, which marks it as trivalent, or nearly so. The real trivalent ion has no moment in its ground state, since its orbital moment, which is left out here, cancels its spin. r²SCAN also puts its one empty majority-spin 4f level at or just above the Fermi level, which closes any real gap or makes it far too narrow.", "The magnetic order is undecided, since the lowest states are too close to rank with confidence.", "The gap depends on the order: in r²SCAN and on the same k-points, another state, with opposed spins and no net moment, has a gap that is 0.09 eV wider."]}, "run_times": {"this_property": ["HSE06 single point with band energies (30 atoms, 24 k-points, bands at 4 k-points, spin-polarised): 3.4 min on 16 vCPUs (AMD EPYC)."]}}